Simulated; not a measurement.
{"material": "amorphous ZrO₂", "defect": "Ge in place of Zr", "method": "These results are calculated by density functional theory, in the hybrid HSE06 unless a key names another functional. The film is modelled by 6 periodic cells, with no surface, which were chosen from 12 for a low energy and a wide gap. First the learned potential PET-MAD-S 1.6 quenched them from the melt at about 70 K/ps, with springs to keep hot anions from pairing. r²SCAN then aged each by keeping whichever of over 100 local disturbances lowered it, and r²SCAN+rVV10 relaxed it to zero stress. Plain r²SCAN then relaxed its atoms once more. Each site is a random Zr atom of a cell. The film only relaxes about the defect, and isn't melted or annealed with it, so an impurity that was there during growth may be bonded otherwise. Our plane-wave PAW DFT code relaxed each charge at fixed volume and spin, first in r²SCAN (500 eV) from distorted starts and from the neighbouring charges' structures, and then in HSE06 (450 eV) from the best of those, at Γ. Spin–orbit coupling and zero-point motion are left out. Charged cells have Kumagai and Oba's correction, and vertical levels that of Gake et al., both in our own code, with the film's dielectric constants from perturbation theory in r²SCAN, at Γ in one to three of its cells.", "known_error": "In our tests, mostly on vacancies, H and main-group guests in oxides and nitrides, a site's thermodynamic level in HSE06 moved by 0.05 eV in VASP at the same structures (root mean square), by 0.2 in a cell four times as large, and by 0.2 with 60% more starts, which moved a mean of six sites by 0.1. Most hardly moved, and a few by 1 eV or more. Those starts moved HSE06's vertical levels by 0.4 eV, and formation energies in both HSE06 and r²SCAN by 0.2, apart from two sites in Si₃N₄. Where we compared them, HSE06's gaps of such cells lay from about 1.5 eV under measured ones (SiO₂ and AlN) to about 1 over (Nb₂O₅), so whether a level near an edge is in a real film's gap isn't settled.", "check_against_measurements": "In HSE06, eleven vertical levels in amorphous oxides were 0.9 eV from measured absorption, photoemission and detrapping energies (root mean square), which misses our bar of 0.6, though an absorption also has the attraction that these leave out. The error in a change was 1.2 eV, against 2.1 for predicting none. HSE06's thermodynamic levels in two silicate glasses failed against redox potentials in melts: under 80% of pairs were in order, and changes were worse than predicting none. A melt compensates each charge and these cells don't, and the errors follow the defect's charge, by about 1 eV for each unit.", "definitions": "A level is the Fermi level at which two relaxed charges are equal in energy, whatever barrier lies between them. A vertical level keeps the atoms of its first charge, and has no attraction between electron and hole. Each method's edges are its own highest filled and lowest empty levels of the same cell with nothing added. They can be tail states, and they and the film's own traps can lie on the miscoordinated atoms that a fast quench leaves. U is the level at which a charge gains an electron less that at which it loses one. It is given only at sites where every carrier is on or beside the defect, and the spin on the Ge changes in both steps with no bond between anions made or broken, so its mean needn't be the difference of the mean levels. A carrier counts as spread if under about half of it lies in a sphere of 15 atoms' volume. So small a cell can't hold a shallow, hydrogen-like state. A state with no unpaired electron is spin-restricted. Each method has its own state of each charge, which is the lowest that it found, except that one with a spread carrier has to be 0.7 eV lower to count, and one with a carrier trapped elsewhere 0.5 eV. Charges that weren't tried can be lower, as the film itself can trap further carriers. A bond is any contact within 0.45 Å of the covalent radii's sum that no third atom bridges at over 80°. Formation energies have the Fermi level at the method's own valence edge, and exchange atoms with Ge and ω-Zr. They leave out what the glass itself gained, where undoing the defect shows a gain. If the Ge held all the change, its formal valence would be the charge plus 4. An atom's spin or share is that in its Voronoi cell.", "charges_tried": ["+1", "0", "−1", "−2"], "site": "6 of 6", "place_angstrom": [2.94, 4.11, 0.49], "bonds_of_the_Zr_that_was_there_in_r2scan": "O at 2.03, O at 2.03, O at 2.09, O at 2.19, O at 2.20, O at 2.25, O at 2.62 Å", "the_host_cells_atoms_by_number_of_bonds_in_r2scan": {"O": {"2": 3, "3": 46, "4": 23}, "Zr": {"5": 1, "6": 15, "7": 19, "8": 1}}, "structure_before_relaxing_made_from_the_r2scan_host": {"lattice_angstrom": [[10.994, 0.081, 0.074], [0.081, 10.905, 0.126], [0.074, 0.126, 11.398]], "positions_angstrom": {"O1": [4.86, 6.27, 2.72], "O2": [1.33, 9.78, 9.16], "O3": [1.56, 4.63, 2.19], "O4": [8.63, 9.08, 5.44], "O5": [1.15, 8.59, 0.86], "O6": [3.17, 3.55, 7.18], "O7": [1.29, 1.63, 1.76], "O8": [3.25, 0.79, 4.55], "O9": [8.78, 1.88, 11.35], "O10": [1.94, 6.89, 8.3], "O11": [4.23, 0.2, 7.14], "O12": [4.74, 4.0, 4.58], "O13": [1.36, 8.25, 5.72], "O14": [10.68, 7.02, 3.38], "O15": [9.12, 9.49, 0.29], "O16": [6.85, 5.17, 5.95], "O17": [9.93, 2.84, 2.06], "O18": [4.96, 5.86, 8.53], "O19": [7.55, 9.6, 9.31], "O20": [2.74, 5.62, 5.71], "O21": [7.05, 10.8, 6.62], "O22": [7.15, 7.21, 10.56], "O23": [6.08, 8.7, 4.34], "O24": [2.41, 1.27, 8.63], "O25": [8.53, 10.79, 3.04], "O26": [8.61, 3.41, 7.22], "O27": [5.68, 0.13, 3.44], "O28": [7.58, 5.42, 1.07], "O29": [0.25, 1.06, 4.26], "O30": [7.29, 3.99, 10.38], "O31": [9.87, 10.48, 9.27], "O32": [3.7, 9.11, 5.3], "O33": [3.99, 8.4, 8.26], "O34": [10.1, 6.32, 1.08], "O35": [4.88, 6.81, 5.82], "O36": [9.74, 4.17, 11.08], "O37": [2.22, 6.03, 0.09], "O38": [5.79, 3.35, 7.77], "O39": [5.4, 1.76, 5.48], "O40": [8.26, 4.4, 3.23], "O41": [3.13, 10.69, 11.05], "O42": [10.56, 3.95, 4.82], "O43": [4.65, 7.76, 10.76], "O44": [3.84, 3.52, 2.21], "O45": [0.65, 4.57, 8.17], "O46": [1.56, 3.14, 10.99], "O47": [7.77, 1.54, 8.84], "O48": [0.28, 0.12, 0.01], "O49": [0.97, 2.34, 6.91], "O50": [8.19, 2.13, 5.07], "O51": [9.76, 0.25, 6.69], "O52": [10.43, 7.45, 10.1], "O53": [6.68, 10.76, 0.66], "O54": [9.17, 5.47, 8.89], "O55": [4.88, 5.27, 11.4], "O56": [10.93, 6.08, 6.26], "O57": [7.51, 7.74, 2.2], "O58": [3.2, 4.48, 9.71], "O59": [2.13, 3.36, 4.54], "O60": [9.99, 8.19, 7.39], "O61": [2.49, 6.91, 3.2], "O62": [8.65, 6.5, 4.8], "O63": [4.62, 2.54, 10.69], "O64": [10.85, 9.64, 4.29], "O65": [10.77, 2.22, 9.39], "O66": [2.59, 9.57, 2.97], "O67": [6.43, 2.47, 2.07], "O68": [5.2, 10.3, 9.78], "O69": [3.85, 0.82, 1.68], "O70": [1.78, 10.8, 6.7], "O71": [5.13, 8.7, 1.71], "O72": [6.96, 8.06, 7.41], "Zr73": [1.81, 3.17, 8.94], "Zr74": [4.86, 4.76, 6.45], "Zr75": [8.81, 6.31, 2.68], "Zr76": [0.59, 2.77, 3.28], "Zr77": [10.78, 2.15, 0.3], "Zr78": [8.27, 11.0, 10.63], "Zr79": [2.06, 10.68, 1.35], "Zr80": [8.59, 9.63, 7.56], "Zr81": [4.85, 0.69, 11.36], "Zr82": [5.99, 8.37, 9.26], "Zr83": [1.09, 4.3, 6.12], "Zr84": [8.92, 3.3, 9.26], "Zr85": [1.01, 6.73, 1.73], "Zr86": [5.31, 10.55, 5.5], "Zr87": [2.97, 1.64, 6.38], "Zr88": [1.74, 10.13, 4.79], "Zr89": [10.83, 6.56, 8.28], "Zr90": [9.38, 0.24, 4.6], "Zr91": [4.16, 8.17, 3.35], "Zr92": [8.58, 4.17, 5.24], "Zr93": [4.9, 2.08, 3.3], "Zr94": [6.91, 7.29, 5.61], "Zr95": [7.09, 1.93, 6.89], "Zr96": [8.93, 6.11, 10.81], "Zr97": [6.99, 9.75, 2.47], "Zr98": [0.28, 0.51, 7.99], "Zr99": [10.95, 9.33, 10.79], "Zr100": [10.35, 7.87, 5.25], "Zr101": [8.01, 3.36, 1.32], "Zr102": [3.33, 10.3, 8.94], "Zr103": [3.01, 7.53, 6.56], "Zr104": [3.26, 4.99, 3.58], "Zr105": [5.44, 4.09, 9.67], "Zr106": [3.37, 6.56, 9.74], "Zr107": [5.81, 6.78, 0.9], "Ge108": [2.94, 4.11, 0.49]}}, "gap_in_hse06_ev": 5.24, "gap_in_r2scan_ev": 4.07, "levels": [{"charges": "+1/0", "above_valence_edge_in_hse06_ev": 0.94, "below_conduction_edge_in_hse06_ev": 4.3, "above_valence_edge_in_r2scan_ev": 0.24, "notes_on_hse06": ["Here a carrier lies mainly on the film's atoms beyond the defect's first neighbours at charge +1, in a trap that the film has anyway or that the defect made."]}, {"charges": "0/−1", "above_valence_edge_in_hse06_ev": 4.27, "below_conduction_edge_in_hse06_ev": 0.97, "above_valence_edge_in_r2scan_ev": 3.42}, {"charges": "−1/−2", "above_valence_edge_in_hse06_ev": 3.21, "below_conduction_edge_in_hse06_ev": 2.03, "above_valence_edge_in_r2scan_ev": 2.45}, {"charges": "0/−2", "above_valence_edge_in_hse06_ev": 3.74, "below_conduction_edge_in_hse06_ev": 1.5, "above_valence_edge_in_r2scan_ev": 2.93}], "vertical_levels": [{"from_charge": "−1", "to_charge": "0", "above_valence_edge_in_hse06_ev": 2.31, "below_conduction_edge_in_hse06_ev": 2.92}, {"from_charge": "−1", "to_charge": "−2", "above_valence_edge_in_hse06_ev": 4.85, "below_conduction_edge_in_hse06_ev": 0.39}, {"from_charge": "−2", "to_charge": "−1", "above_valence_edge_in_hse06_ev": 1.7, "below_conduction_edge_in_hse06_ev": 3.54}], "u_by_charge_in_hse06_ev": {"−1": -1.06}, "states_in_hse06": [{"charge": "+1", "unpaired_electrons": 1, "carriers": "some trapped elsewhere in the film", "lowest_of_the_charges_tried_at_fermi_levels": "below 0.94 eV", "formation_energy_in_r2scan_ev": 6.19, "correction_included_in_hse06_ev": -0.03, "bonds_of_the_added_Ge": "O at 1.76, O at 1.77, O at 1.80, O at 1.92, O at 2.07 Å", "atoms_with_most_spin": [{"atom": "O55", "spin": 0.61, "from_the_added_atom_angstrom": 3.0, "bonds": "Zr at 2.09, Zr at 2.24, Zr at 2.41 Å"}, {"atom": "O43", "spin": 0.38, "from_the_added_atom_angstrom": 4.1, "bonds": "Zr at 2.04, Zr at 2.17, Zr at 2.17 Å"}], "other_minima": [{"uncorrected_energy_over_this_in_hse06_ev": 0.28, "unpaired_electrons": 1}, {"uncorrected_energy_over_this_in_hse06_ev": 0.55, "unpaired_electrons": 1, "carriers": "on or beside the defect"}], "unpaired_electrons_tried_in_either_method": [1], "starts": {"HSE06": 3, "r²SCAN": 9}, "largest_force_ev_per_angstrom": 0.014, "relaxed_positions_of_atoms_that_moved_over_0.15_angstrom": {"O3": [1.34, 4.65, 2.09], "O12": [4.66, 3.94, 4.31], "O18": [4.69, 5.67, 8.34], "O19": [7.48, 9.71, 9.21], "O22": [7.24, 7.35, 10.58], "O30": [7.26, 4.09, 10.24], "O43": [4.67, 7.6, 10.75], "O44": [3.67, 3.83, 1.68], "O46": [1.37, 3.31, 11.05], "O55": [5.12, 5.56, 11.12], "O58": [3.25, 4.3, 10.02], "O59": [2.08, 3.45, 4.36], "O63": [5.01, 2.18, 10.33], "O68": [5.13, 10.1, 9.92], "Zr74": [4.83, 4.7, 6.31], "Zr104": [3.22, 4.98, 3.35], "Zr105": [5.4, 3.97, 9.57], "Zr107": [5.92, 6.86, 0.97], "Ge108": [2.39, 4.26, 0.53]}}, {"charge": "0", "unpaired_electrons": 0, "lowest_of_the_charges_tried_at_fermi_levels": "above 0.94 eV and below 3.74 eV", "formation_energy_in_r2scan_ev": 6.43, "bonds_of_the_added_Ge": "O at 1.77, O at 1.78, O at 1.80, O at 1.94, O at 2.05 Å", "unpaired_electrons_tried_in_either_method": [0], "starts": {"HSE06": 1, "r²SCAN": 8}, "largest_force_ev_per_angstrom": 0.045, "relaxed_positions_of_atoms_that_moved_over_0.15_angstrom": {"O3": [1.36, 4.64, 2.12], "O12": [4.66, 3.95, 4.34], "O18": [4.73, 5.68, 8.36], "O30": [7.33, 4.09, 10.24], "O44": [3.65, 3.74, 1.76], "O46": [1.39, 3.3, 11.08], "O54": [9.32, 5.46, 8.92], "O55": [5.11, 5.43, 11.13], "O58": [3.25, 4.28, 10.04], "O63": [5.05, 2.2, 10.39], "Zr104": [3.22, 4.98, 3.4], "Zr106": [3.5, 6.43, 9.81], "Ge108": [2.44, 4.23, 0.56]}}, {"charge": "−1", "unpaired_electrons": 1, "carriers": "on or beside the defect", "formation_energy_in_r2scan_ev": 9.85, "correction_included_in_hse06_ev": 0.18, "bonds_of_the_added_Ge": "O at 1.85, O at 1.91, O at 1.93, O at 2.08 Å", "atoms_with_most_spin": [{"atom": "Ge108", "spin": 0.44}, {"atom": "O44", "spin": 0.17, "from_the_added_atom_angstrom": 2.1, "bonds": "Zr at 2.01, Ge at 2.08, Zr at 2.08 Å"}], "unpaired_electrons_tried_in_either_method": [1], "starts": {"HSE06": 2, "r²SCAN": 13}, "largest_force_ev_per_angstrom": 0.033, "relaxed_positions_of_atoms_that_moved_over_0.15_angstrom": {"O18": [4.86, 5.79, 8.42], "O33": [4.07, 8.49, 8.15], "O46": [1.36, 3.35, 11.03], "O55": [5.04, 5.34, 11.23], "O58": [3.27, 4.31, 9.75], "O63": [5.03, 2.2, 10.4], "Zr106": [3.44, 6.38, 9.83], "Ge108": [2.51, 4.12, 0.68]}}, {"charge": "−2", "unpaired_electrons": 0, "carriers": "on or beside the defect", "lowest_of_the_charges_tried_at_fermi_levels": "above 3.74 eV", "formation_energy_in_r2scan_ev": 12.3, "correction_included_in_hse06_ev": 0.49, "bonds_of_the_added_Ge": "O at 1.93, O at 1.99, O at 1.99 Å", "unpaired_electrons_tried_in_either_method": [0, 2], "starts": {"HSE06": 1, "r²SCAN": 27}, "largest_force_ev_per_angstrom": 0.01, "relaxed_positions_of_atoms_that_moved_over_0.15_angstrom": {"O3": [1.31, 4.78, 2.56], "O4": [8.49, 8.81, 5.57], "O14": [10.61, 7.22, 3.34], "O18": [4.79, 5.76, 8.37], "O25": [8.53, 10.72, 3.23], "O29": [0.44, 1.05, 4.19], "O30": [7.31, 4.21, 10.15], "O36": [9.61, 4.13, 11.18], "O44": [3.26, 3.1, 2.74], "O46": [1.33, 3.37, 11.0], "O55": [5.02, 5.41, 11.15], "O58": [3.22, 4.37, 9.81], "O59": [2.14, 3.21, 4.85], "O63": [4.99, 2.28, 10.42], "O64": [10.78, 9.71, 4.56], "Zr76": [0.93, 2.84, 3.21], "Zr87": [2.83, 1.68, 6.37], "Zr90": [9.55, 0.54, 4.57], "Zr92": [8.7, 4.27, 5.27], "Zr101": [8.08, 3.37, 1.46], "Ge108": [2.75, 4.18, 0.37]}}]}